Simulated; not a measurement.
{"property": "hyperfine couplings of a paramagnetic defect, as ESR and ENDOR would see them", "host": "wurtzite AlN", "formula": "AlN", "defect": "Ga on a site of Al next to Y on a site of Al", "symbol": "Ga_Al–Y_Al", "charge": 1, "spin_S": "1/2", "method": "Every coupling is calculated by DFT, and not measured, in the plane-wave PAW program VASP 6.6.1 (a patched build), with the tensors as in Szász, Hornos, Marsman and Gali (Phys. Rev. B 88, 075202). Each is under its method's name: the screened hybrid HSE06; DD-PBE0, an unscreened hybrid with a share of 1/ε∞ = 0.236 of exact exchange (with ε∞ from r²SCAN in our DFT code); the meta-GGA r²SCAN; or the GGA PBEsol. With less exact exchange a trapped carrier tends to spread further. The cell has 160 sites, on r²SCAN's lattice from our DFT code, with the Γ point alone, a cutoff of 405 eV and the PAW files Al_GW, Ga_d_GW, N and Y_sv. The starting structure and the spin came from an earlier search over sites, shapes and spins, in r²SCAN and HSE06 in our DFT code. HSE06 relaxed it at that spin, aiming at forces under 0.05 eV/Å. Each method was then made self-consistent at that one structure and spin, from HSE06's orbitals. To show the one k-point's error, which is probably smaller in the hybrids, PBEsol was also run on a 2×2×2 Monkhorst–Pack mesh. The contact term includes VASP's perturbative term for the core's polarisation at N, which VASP finds with a GGA's potential in every method. It leaves out the frozen core's polarisation at Al, Ga and Y. The calculation is scalar-relativistic, with no spin–orbit coupling, and so has no g shift and no orbital term. It has no vibrations either. Nuclear spins, moments and abundances are from EasySpin's table, after Stone (IAEA INDC(NDS)-0658 and 0650).", "lab_check": "For nuclei other than transition-metal guests' own, the method passed its check against 73 measured couplings of 45 centres: HSE06's median error in a coupling's size was 7%, with 65 within 30%. DD-PBE0's was 7%, r²SCAN's 10% and PBEsol's 19%. HSE06's median error in 16 measured quadrupole couplings' sizes was 8%, and 58 of 71 centres had the point group of their source's model. Signs weren't checked, and many of the measured values were read from abstracts or from others' tables. Another 8 measured centres have no finished calculation.", "known_error": "In tests in HSE06 on a few centres, the largest coupling of the atom with the most spin changed by up to 7% in a cell twice as large (5 centres, in SiC, AlN, Si₃N₄ and HfO₂), by up to 3% with a higher cutoff and finer grids (9 centres), and by under 1% when relaxed further (10). In the first two of those tests, weaker couplings changed by up to 11% and 6%. All of those were at the Γ point. For five more centres in smaller cells of InGaZnO₄, In₂O₃ and ZnO, three of them at a mean-value point, the higher cutoff and finer grids changed none by over 4%. In narrower gaps the spin reaches further, and the errors are larger: for Se⁺ in Si, in PBEsol, 512 sites on a mesh changed the nearest Si's coupling by about 20%, and a weaker one by over a factor of two. Each PAW file was tested on a few small radicals or free ions, against all-electron X2C in PySCF in the same functional, with the coupling's operator by our own code. Each isotope below has VASP's error in a for the worst test with s-like spin, and for the worst with pure p or d spin, whose a comes from polarisation alone, where there was such a test. Those errors are percentages of the all-electron HSE06 value, and a positive one lies on the side away from zero. With p or d spin, much of r²SCAN's and PBEsol's difference from HSE06 in a is this error in the core's treatment, so b and the atoms' spins compare the functionals more fairly. The field gradients weren't tested in that way. Quadrupole couplings of B, Zn, Ga, Ge and In may be somewhat off. Searching 61 defects again, with three times the random moves, found a lower state at 7 of their 183 stable charges (4%).", "definitions": "Couplings are for H = S·A·I, with the state's whole spin S, and include the sign of the isotope's magnetic moment. The isotropic part a is the contact term. The axial part b is half of the dipolar principal value of largest size, so an axial tensor has a + 2b along its axis and a − b across it. At g = 2, 28.0 MHz splits a line by 1 mT. Vzz is the electric field gradient's principal value of largest size, and η is |Vxx − Vyy|/|Vzz|. In the methods other than HSE06, b and Vzz are from the principal values whose axes lie nearest to HSE06's. An atom's spin is the net spin, in electrons, of all the space that is nearer to it than to any other atom, so a vacancy's is shared among its neighbours. The parts by angular momentum are those within its PAW sphere, which misses much of a diffuse orbital and can take in some of a neighbour's. Places are in Å from the defect's middle. They and the axes are in the Cartesian frame of the primitive cell below. A small v is a vacancy.", "notes": ["The quadrupole coupling of Al may be somewhat too small, through its PAW file."], "structure_in_HSE06": {"in_words": "One Ga lies on a 4-fold site of Al, with 4 N at 1.90 to 1.97 Å. One Y lies on a 4-fold site of Al, with 5 N at 2.14 to 2.85 Å. Those two atoms are 3.16 Å apart.", "atoms_as_element_x_y_z_spin": ["Ga 1.57 -0.04 0.09 -0.01", "Y -1.57 0.04 -0.09 0.05", "N 3.06 0.93 -0.58 0.07", "N 1.42 -1.84 -0.57 0.00", "N 1.43 0.00 2.00 0.00", "N 0.23 1.14 -0.72 0.69", "N -3.41 1.00 -0.62 0.02", "N -1.67 -2.03 -0.62 0.02", "N -1.66 0.01 2.10 0.00"]}, "spin_on_all_atoms_by_element": {"HSE06": {"Al": 0.0, "Ga": -0.01, "N": 0.96, "Y": 0.05}, "DD-PBE0": {"Al": 0.0, "Ga": -0.01, "N": 0.95, "Y": 0.05}, "r²SCAN": {"Al": 0.0, "Ga": -0.01, "N": 0.95, "Y": 0.05}, "PBEsol": {"Al": 0.02, "Ga": 0.0, "N": 0.94, "Y": 0.05}, "PBEsol on the mesh": {"Al": 0.02, "Ga": 0.0, "N": 0.94, "Y": 0.04}}, "isotopes": {"⁶⁹Ga": {"I": "3/2", "γ/2π_MHz/T": 10.248, "Q_barn": 0.171, "natural_abundance_percent": 60.108, "tests_on_radicals": {"with s-like spin": {"all_electron_a_in_HSE06_MHz": 1783, "VASP's_error_percent": {"HSE06": -1, "r²SCAN": -3, "PBEsol": 0}}, "with pure p spin": {"all_electron_a_in_HSE06_MHz": -310, "VASP's_error_percent": {"HSE06": 22, "r²SCAN": 31, "PBEsol": 5}}, "VASP's_error_in_b_in_HSE06_percent": -2}}, "⁸⁹Y": {"I": "1/2", "γ/2π_MHz/T": -2.095, "natural_abundance_percent": 100.0, "tests_on_radicals": {"with pure d spin": "none", "with s-like spin": {"all_electron_a_in_HSE06_MHz": -782, "VASP's_error_percent": {"HSE06": 3, "r²SCAN": 4, "PBEsol": 3}}, "VASP's_error_in_b_in_HSE06_percent": 8}}, "¹⁴N": {"I": "1", "γ/2π_MHz/T": 3.078, "Q_barn": 0.02044, "natural_abundance_percent": 99.632, "tests_on_radicals": {"with s-like spin": {"all_electron_a_in_HSE06_MHz": 127, "VASP's_error_percent": {"HSE06": 2, "r²SCAN": 13, "PBEsol": 5}}, "with pure p spin": {"all_electron_a_in_HSE06_MHz": 26.2, "VASP's_error_percent": {"HSE06": 6, "r²SCAN": 67, "PBEsol": 22}}, "VASP's_error_in_b_in_HSE06_percent": 3}}, "²⁷Al": {"I": "5/2", "γ/2π_MHz/T": 11.103, "Q_barn": 0.1466, "natural_abundance_percent": 100.0, "tests_on_radicals": {"with s-like spin": {"all_electron_a_in_HSE06_MHz": 640, "VASP's_error_percent": {"HSE06": -1, "r²SCAN": -5, "PBEsol": 0}}, "with pure p spin": {"all_electron_a_in_HSE06_MHz": -118, "VASP's_error_percent": {"HSE06": 4, "r²SCAN": 11, "PBEsol": -4}}, "VASP's_error_in_b_in_HSE06_percent": 0}}}, "about_the_shells": "No symmetry was imposed on the runs. The approximate point group has those of the crystal's operations that keep the nearby atoms within 0.07 Å (0.2 Å in a flexible network, if its bonds match), and the main spins and their couplings within 15%, in HSE06 or on a mesh if one was run. Spins and tensors are averaged over it, since the supercell and its k-point often have less symmetry than the defect. Where they split like nuclei by more than that, the group found is too low. A shell is the nuclei of one element that lie about as far from the defect's middle and whose principal values match within about 5% of the largest, by symmetry or by chance. Its values are their mean, and its place, neighbours and axis are those of one of them. Only the defect's own atoms, those with the most spin and the most strongly coupled are given, and none that lies nearly as close to the defect's image in the next cell. The values are for one frozen structure, whose spin can be gathered on fewer atoms than ESR finds. A real centre that hops or tunnels between like distortions shows their average, and one on another of the host's sites may differ.", "approximate_point_group": "C1", "shells": [{"nucleus": "⁶⁹Ga", "count": 1, "role": "the defect's own", "place_Å": "1.57 -0.04 0.09", "from_the_nearest_atom_with_the_most_spin_Å": 1.97, "neighbours": "4 N at 1.90 to 1.97 Å", "spin_on_each_atom": {"HSE06": -0.008, "DD-PBE0": -0.007, "r²SCAN": -0.006, "PBEsol": -0.001, "PBEsol on the mesh": -0.001}, "spin_in_its_sphere_in_HSE06": {"s": -0.005, "p": -0.009, "d": 0.007}, "isotropic_a_MHz": {"HSE06": -95.3, "DD-PBE0": -94.2, "r²SCAN": -84.3, "PBEsol": -55.2, "PBEsol on the mesh": -59.8}, "axial_b_MHz": {"HSE06": 2.66, "DD-PBE0": 2.73, "r²SCAN": 3.53, "PBEsol": 4.1, "PBEsol on the mesh": 4.47}, "principal_values_in_HSE06_MHz": [-98.9, -97.0, -90.0], "axis_of_b_in_HSE06": "0.97 0.18 -0.13", "quadrupole_coupling_eQVzz/h_MHz": {"HSE06": 27.1, "DD-PBE0": 27.0, "r²SCAN": 23.7, "PBEsol": 19.4, "PBEsol on the mesh": 20.0}, "η_in_HSE06": 0.37}, {"nucleus": "⁸⁹Y", "count": 1, "role": "the defect's own", "place_Å": "-1.57 0.04 -0.09", "from_the_nearest_atom_with_the_most_spin_Å": 2.2, "neighbours": "5 N at 2.14 to 2.85 Å", "spin_on_each_atom": {"HSE06": 0.053, "DD-PBE0": 0.053, "r²SCAN": 0.05, "PBEsol": 0.046, "PBEsol on the mesh": 0.044}, "spin_in_its_sphere_in_HSE06": {"s": 0.002, "p": 0.063, "d": 0.067, "f": 0.008}, "isotropic_a_MHz": {"PBEsol": 9.62, "PBEsol on the mesh": 4.13}, "axial_b_MHz": {"HSE06": -13.4, "DD-PBE0": -13.4, "r²SCAN": -13.2, "PBEsol": -11.3, "PBEsol on the mesh": -11.2}, "principal_values_in_HSE06_MHz": [-43.7, -3.77, -3.29], "axis_of_b_in_HSE06": "0.82 0.53 -0.22"}, {"nucleus": "¹⁴N", "count": 1, "role": "the one with the most spin in HSE06", "place_Å": "0.23 1.14 -0.72", "neighbours": "2 Al at 1.91 to 1.95 Å, 1 Ga at 1.97 Å and 1 Y at 2.20 Å", "spin_on_each_atom": {"HSE06": 0.691, "DD-PBE0": 0.688, "r²SCAN": 0.6, "PBEsol": 0.435, "PBEsol on the mesh": 0.446}, "spin_in_its_sphere_in_HSE06": {"s": 0.018, "p": 0.461}, "isotropic_a_MHz": {"HSE06": 26.8, "DD-PBE0": 26.0, "r²SCAN": 41.0, "PBEsol": 15.4, "PBEsol on the mesh": 15.7}, "core's_part_of_a_in_HSE06_MHz": -33.2, "axial_b_MHz": {"HSE06": 33.1, "DD-PBE0": 33.0, "r²SCAN": 29.5, "PBEsol": 20.6, "PBEsol on the mesh": 21.0}, "principal_values_in_HSE06_MHz": [93.0, -6.52, -6.06], "axis_of_b_in_HSE06": "0.84 0.44 -0.31", "quadrupole_coupling_eQVzz/h_MHz": {"HSE06": 4.44, "DD-PBE0": 4.42, "r²SCAN": 3.6, "PBEsol": 2.06, "PBEsol on the mesh": 2.19}, "η_in_HSE06": 0.24}, {"nucleus": "²⁷Al", "count": 1, "place_Å": "-0.07 2.85 0.08", "from_the_nearest_atom_with_the_most_spin_Å": 1.91, "neighbours": "4 N at 1.85 to 1.91 Å", "spin_on_each_atom": {"HSE06": -0.006, "DD-PBE0": -0.006, "r²SCAN": -0.006, "PBEsol": -0.001, "PBEsol on the mesh": -0.002}, "spin_in_its_sphere_in_HSE06": {"s": -0.003, "p": -0.005, "d": 0.003}, "isotropic_a_MHz": {"HSE06": -26.3, "DD-PBE0": -26.2, "r²SCAN": -23.3, "PBEsol": -16.1, "PBEsol on the mesh": -15.9}, "axial_b_MHz": {"HSE06": 0.74, "DD-PBE0": 0.74, "r²SCAN": 0.46, "PBEsol": 0.34, "PBEsol on the mesh": 0.31}, "principal_values_in_HSE06_MHz": [-27.3, -26.7, -24.8], "axis_of_b_in_HSE06": "-0.01 0.93 0.36", "quadrupole_coupling_eQVzz/h_MHz": {"HSE06": 7.78, "DD-PBE0": 7.77, "r²SCAN": 6.87, "PBEsol": 6.07, "PBEsol on the mesh": 6.07}, "η_in_HSE06": 0.65}, {"nucleus": "²⁷Al", "count": 1, "place_Å": "-0.04 0.95 -2.64", "from_the_nearest_atom_with_the_most_spin_Å": 1.95, "neighbours": "4 N at 1.85 to 1.95 Å", "spin_on_each_atom": {"HSE06": -0.002, "DD-PBE0": -0.002, "r²SCAN": -0.003, "PBEsol": 0.001, "PBEsol on the mesh": 0.001}, "spin_in_its_sphere_in_HSE06": {"s": -0.002, "p": -0.005, "d": 0.003}, "isotropic_a_MHz": {"HSE06": -20.9, "DD-PBE0": -20.7, "r²SCAN": -19.5, "PBEsol": -13.4, "PBEsol on the mesh": -13.2}, "axial_b_MHz": {"HSE06": 0.91, "DD-PBE0": 0.91, "r²SCAN": 0.64, "PBEsol": 0.57, "PBEsol on the mesh": 0.56}, "principal_values_in_HSE06_MHz": [-22.1, -21.4, -19.0], "axis_of_b_in_HSE06": "0.21 0.17 0.96", "quadrupole_coupling_eQVzz/h_MHz": {"HSE06": 11.1, "DD-PBE0": 11.1, "r²SCAN": 10.2, "PBEsol": 9.37, "PBEsol on the mesh": 9.39}, "η_in_HSE06": 0.41}, {"nucleus": "¹⁴N", "count": 1, "place_Å": "3.06 0.93 -0.58", "from_the_nearest_atom_with_the_most_spin_Å": 2.85, "neighbours": "3 Al at 1.88 to 1.90 Å and 1 Ga at 1.90 Å", "spin_on_each_atom": {"HSE06": 0.075, "DD-PBE0": 0.075, "r²SCAN": 0.079, "PBEsol": 0.071, "PBEsol on the mesh": 0.083}, "spin_in_its_sphere_in_HSE06": {"s": 0.002, "p": 0.056}, "isotropic_a_MHz": {"HSE06": 2.88, "DD-PBE0": 2.73, "r²SCAN": 4.23, "PBEsol": 1.13, "PBEsol on the mesh": 1.64}, "core's_part_of_a_in_HSE06_MHz": -4.11, "axial_b_MHz": {"HSE06": 4.21, "DD-PBE0": 4.23, "r²SCAN": 4.4, "PBEsol": 3.73, "PBEsol on the mesh": 4.34}, "principal_values_in_HSE06_MHz": [11.3, -1.35, -1.31], "axis_of_b_in_HSE06": "0.99 0.09 -0.05", "quadrupole_coupling_eQVzz/h_MHz": {"HSE06": 1.42, "DD-PBE0": 1.43, "r²SCAN": 1.48, "PBEsol": 1.48, "PBEsol on the mesh": 1.49}, "η_in_HSE06": 0.07}, {"nucleus": "¹⁴N", "count": 1, "place_Å": "1.48 3.63 -0.56", "from_the_nearest_atom_with_the_most_spin_Å": 2.79, "neighbours": "4 Al at 1.85 to 1.91 Å", "spin_on_each_atom": {"HSE06": 0.066, "DD-PBE0": 0.066, "r²SCAN": 0.071, "PBEsol": 0.065, "PBEsol on the mesh": 0.061}, "spin_in_its_sphere_in_HSE06": {"s": 0.002, "p": 0.05}, "isotropic_a_MHz": {"HSE06": 2.87, "DD-PBE0": 2.8, "r²SCAN": 4.02, "PBEsol": 1.11, "PBEsol on the mesh": 1.2}, "core's_part_of_a_in_HSE06_MHz": -3.64, "axial_b_MHz": {"HSE06": 3.77, "DD-PBE0": 3.78, "r²SCAN": 4.0, "PBEsol": 3.45, "PBEsol on the mesh": 3.2}, "principal_values_in_HSE06_MHz": [10.4, -0.91, -0.89], "axis_of_b_in_HSE06": "0.43 0.90 0.05", "quadrupole_coupling_eQVzz/h_MHz": {"HSE06": 0.22, "DD-PBE0": 0.23, "r²SCAN": 0.22, "PBEsol": 0.14, "PBEsol on the mesh": -0.03}, "η_in_HSE06": 0.43}, {"nucleus": "²⁷Al", "count": 1, "place_Å": "-4.83 0.01 0.04", "from_the_nearest_atom_with_the_most_spin_Å": 5.23, "neighbours": "4 N at 1.85 to 1.90 Å", "spin_on_each_atom": {"HSE06": 0.0, "DD-PBE0": 0.0, "r²SCAN": 0.0, "PBEsol": 0.0, "PBEsol on the mesh": 0.001}, "isotropic_a_MHz": {"PBEsol": 2.4, "PBEsol on the mesh": -0.42}, "axial_b_MHz": {"HSE06": -0.17, "DD-PBE0": -0.17, "r²SCAN": -0.2, "PBEsol": -0.19, "PBEsol on the mesh": -0.35}, "principal_values_in_HSE06_MHz": [4.56, 4.34, 3.94], "axis_of_b_in_HSE06": "0.01 0.63 0.78", "quadrupole_coupling_eQVzz/h_MHz": {"HSE06": 2.43, "DD-PBE0": 2.43, "r²SCAN": 2.37, "PBEsol": 2.39, "PBEsol on the mesh": 2.3}, "η_in_HSE06": 0.59}], "agreement_between_methods": {"about": "Each is against HSE06. The overlap is 1 − Σ|s − s′|/Σ(|s| + |s′|) over all atoms, and is 1 where their spins are the same. The counts and the mean are over the shells above that have a principal value of 5 MHz or more in HSE06, and the mean is of the changes' sizes, in the principal value whose axis lies nearest to that of HSE06's largest. DD-PBE0 has nearly HSE06's share of exact exchange in this host, so their agreement is little test.", "DD-PBE0": {"overlap_of_the_atoms'_spins": 1.0, "shells_with_the_same_sign_of_a": "7 of 7", "same_strongest_shell": true, "mean_change_in_the_largest_principal_value_percent": 1}, "r²SCAN": {"overlap_of_the_atoms'_spins": 0.91, "shells_with_the_same_sign_of_a": "7 of 7", "same_strongest_shell": false, "mean_change_in_the_largest_principal_value_percent": 14}, "PBEsol": {"overlap_of_the_atoms'_spins": 0.74, "shells_with_the_same_sign_of_a": "6 of 7", "same_strongest_shell": true, "mean_change_in_the_largest_principal_value_percent": 39}}, "host_crystal": {"space_group": "P6_3mc", "primitive_cell_Å": ["3.1071 0.0000 0.0000", "-1.5536 2.6908 0.0000", "0.0000 0.0000 4.9789"], "supercell_matrix": [[-4, 0, 0], [1, -2, 2], [2, 5, 0]], "nearest_image_Å": 12.4}, "run_times": ["a rough start in PBEsol or PBEsol+U, an HSE06 relaxation, and the couplings in HSE06 and then in the three other methods, and in PBEsol on a mesh, in VASP (160 atoms): 4,696 s on 16 vCPUs (AMD EPYC)."]}